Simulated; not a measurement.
{"formula": "C13H20Br2N4Ni", "space_group": "P-1", "property": "relaxed structure and formation energy", "method": {"name": "r²SCAN+rVV10", "program": "dft", "known_error": "On molecular and organic crystals with hydrogen in our tests, none with a Hubbard U, it put 14 formation energies 0.1 eV per atom below their measured enthalpies, and made volumes 5% too small, on average. Its competing phases and elements may have used any of our builds. Put on one zero, their energies agreed within 0.13 meV per atom in nine of ten, but about one magnetic run in fifty ended in another state."}, "notes": ["The hull is built from a list of measured and predicted phases of these elements, in the same method. Most of those were relaxed by a learned potential and then loosely by DFT, which in a few left the potential's cell as it was.", "In our tests the cohesive energies of 22 transition metals missed by 0.4 eV per atom on average, and a compound carries its elements' errors in proportion.", "The formation energy leaves out zero-point energy, which matters with so much hydrogen.", "The cohesive energy is relative to free atoms, and not to free molecules.", "An organic compound can lie far above the hull and still keep, since its bonds change only over high barriers.", "The groups are judged by their atoms' distances, and leave out bonds to metals.", "A label such as N1 counts that element's sites, in the structure's order.", "Our list of phases has no other structure of this formula, so none was compared.", "Without a U, the gap in r²SCAN+rVV10 of a compound with moments on an open d shell can be several times too narrow.", "r²SCAN+rVV10 can choose the wrong magnetic order, or give one to a crystal that really has none."], "caution": "Some of these results are doubtful; see the notes after them.", "structure": {"cell": {"a": 8.224, "b": 8.171, "c": 13.741, "alpha": 85.96, "beta": 74.26, "gamma": 60.96}, "sites": [["N", "2i", 0.0117, 0.3009, 0.0913], ["N", "2i", 0.078, 0.7447, 0.6278], ["N", "2i", 0.1581, 0.7045, 0.881], ["N", "2i", 0.2377, 0.6011, 0.65], ["H", "2i", 0.0057, 0.9369, 0.7434], ["H", "2i", -0.0006, 0.8183, 0.1262], ["H", "2i", 0.0285, 0.5396, 0.7847], ["H", "2i", 0.0895, 0.2296, 0.5739], ["H", "2i", 0.1135, 0.034, 0.5123], ["H", "2i", 0.1549, -0.0114, 0.3322], ["H", "2i", 0.1882, 0.3914, 0.1205], ["H", "2i", 0.2352, 0.4456, 0.4372], ["H", "2i", 0.2485, 0.1435, 0.4511], ["H", "2i", 0.2719, 0.2123, 0.2614], ["H", "2i", 0.2841, 0.3774, 0.9462], ["H", "2i", 0.3075, 0.0559, 0.1668], ["H", "2i", 0.324, 0.2037, 0.859], ["H", "2i", 0.3161, 0.8494, 0.0385], ["H", "2i", 0.3832, 0.849, 0.9033], ["H", "2i", 0.3991, 0.1395, 0.9712], ["H", "2i", 0.3897, 0.7007, 0.4194], ["H", "2i", 0.4602, 0.2025, 0.6386], ["H", "2i", 0.4772, 0.6371, 0.963], ["H", "2i", 0.4662, 0.8019, 0.4953], ["Ni", "2i", 0.3582, 0.6294, 0.7488], ["C", "2i", 0.0243, 0.7773, 0.0483], ["C", "2i", 0.0539, 0.6999, 0.5417], ["C", "2i", 0.0678, 0.1082, 0.2945], ["C", "2i", 0.0895, 0.3426, 0.1635], ["C", "2i", 0.096, 0.2563, 0.9906], ["C", "2i", 0.1079, 0.1701, 0.5008], ["C", "2i", 0.1803, 0.7522, 0.9663], ["C", "2i", 0.2052, 0.5217, 0.5065], ["C", "2i", 0.1961, 0.1745, 0.2207], ["C", "2i", 0.2851, 0.2446, 0.9393], ["C", "2i", 0.316, 0.464, 0.576], ["C", "2i", 0.3489, 0.7737, 0.9675], ["C", "2i", 0.4903, 0.2811, 0.5749], ["Br", "2i", 0.357, 0.9187, 0.7015], ["Br", "2i", 0.3454, 0.6078, 0.2279]], "relaxed_in": "r²SCAN+rVV10", "before_relaxation": {"source": "a measured one from the Crystallography Open Database", "space_group": "P-1", "cell": {"a": 8.39, "b": 8.405, "c": 14.043, "alpha": 86.77, "beta": 74.94, "gamma": 61.32}, "sites": [["N", "2i", 0.0104, 0.2998, 0.0901], ["N", "2i", 0.0708, 0.748, 0.6338], ["N", "2i", 0.1593, 0.7002, 0.8821], ["N", "2i", 0.2286, 0.6035, 0.6528], ["H", "2i", 0.0003, 0.9231, 0.7492], ["H", "2i", 0.0119, 0.8071, 0.1124], ["H", "2i", 0.0156, 0.5649, 0.7888], ["H", "2i", 0.1048, 0.2063, 0.5554], ["H", "2i", 0.1213, 0.0412, 0.4947], ["H", "2i", 0.1462, 0.0002, 0.3173], ["H", "2i", 0.1763, 0.3813, 0.1276], ["H", "2i", 0.2118, 0.478, 0.4503], ["H", "2i", 0.2363, 0.1445, 0.4445], ["H", "2i", 0.259, 0.2053, 0.2541], ["H", "2i", 0.2672, 0.3636, 0.9438], ["H", "2i", 0.2877, 0.0719, 0.1671], ["H", "2i", 0.3142, 0.1974, 0.8715], ["H", "2i", 0.3324, 0.8169, 0.0314], ["H", "2i", 0.371, 0.8392, 0.915], ["H", "2i", 0.3727, 0.1592, 0.9736], ["H", "2i", 0.4272, 0.6858, 0.4195], ["H", "2i", 0.4396, 0.2269, 0.6261], ["H", "2i", 0.463, 0.6411, 0.9545], ["H", "2i", 0.4937, 0.7691, 0.4912], ["Ni", "2i", 0.3513, 0.6336, 0.7501], ["C", "2i", 0.0301, 0.7741, 0.0453], ["C", "2i", 0.0447, 0.7096, 0.5486], ["C", "2i", 0.0667, 0.1101, 0.2877], ["C", "2i", 0.0883, 0.3366, 0.1621], ["C", "2i", 0.0892, 0.2552, 0.9925], ["C", "2i", 0.1186, 0.1592, 0.4899], ["C", "2i", 0.1841, 0.7459, 0.9659], ["C", "2i", 0.1901, 0.5402, 0.5106], ["C", "2i", 0.1917, 0.1741, 0.2164], ["C", "2i", 0.2774, 0.2427, 0.9408], ["C", "2i", 0.3005, 0.4768, 0.578], ["C", "2i", 0.3518, 0.7622, 0.9668], ["C", "2i", 0.4691, 0.297, 0.5729], ["Br", "2i", 0.3601, 0.9093, 0.7055], ["Br", "2i", 0.3625, 0.6099, 0.2308]]}}, "values": {"formation_energy_eV_per_atom": -0.137, "energy_above_hull_meV_per_atom": 164, "cohesive_energy_eV_per_atom": 4.49, "band_gap_eV": 1.7, "gap_is_direct": false, "least_direct_gap_eV": 1.72, "density_g_per_cm3": 1.93, "volume_Å3_per_atom": 9.69, "magnetic_order": "ferromagnetic", "kind_of_order_is_decided_in_this_method": false, "net_moment_μB_per_formula_unit": 2.0, "covalent_groups_of_non_metals_per_formula_unit": {"C13H20N4": 1}, "dimensions_of_bonding": 0, "is_polar": false, "nearest_neighbours_Å": {"H–C": 1.08, "N–C": 1.34, "N–Ni": 1.97, "Ni–Br": 2.36}, "neighbours": {"N1 and N2": "2 C at 1.35 to 1.45 Å and 1 N at 1.37 Å", "N3 and N4": "1 C at 1.34 to 1.35 Å, 1 N at 1.37 Å (C–N–N 106°) and 1 Ni at 1.97 to 1.98 Å", "H1, H2, H3, H4, H5, H6, H7, H8, H9, H10, H11, H12, H13, H14, H15, H16, H17, H18, H19 and H20": "1 C at 1.08 to 1.09 Å", "Ni": "2 N at 1.97 and 1.98 Å (106° apart) and 2 Br at 2.36 and 2.40 Å [NiN₂Br₂ tetrahedron, angles 100 to 123°]", "C1 and C8": "1 H at 1.08 Å and 2 C at 1.38 to 1.40 Å (C–C–C 106 to 107°)", "C2, C5, C7 and C11": "1 N at 1.34 to 1.35 Å and 2 C at 1.38 to 1.48 Å", "C3 and C4": "2 H at 1.09 Å (107° apart), 1 N at 1.45 Å and 1 C at 1.53 Å (N–C–C 111 to 114°)", "C6, C10, C12 and C13": "3 H at 1.09 Å and 1 C at 1.48 Å", "C9": "2 H at 1.09 Å (106° apart) and 2 C at 1.53 Å (C–C–C 115°)", "Br1 and Br2": "1 Ni at 2.36 to 2.40 Å"}, "lowest_mixture_of_other_formulas": [{"formula": "NH4Br", "space_group": "P-43m", "share_of_atoms": 0.3, "formation_energy_eV_per_atom": -0.6, "structure_is_from": "the Materials Project"}, {"formula": "C", "share_of_atoms": 0.287}, {"formula": "NH3", "space_group": "P2_13", "share_of_atoms": 0.2, "formation_energy_eV_per_atom": -0.365, "structure_is_from": "the Materials Project"}, {"formula": "CH4", "space_group": "I-43m", "share_of_atoms": 0.188, "formation_energy_eV_per_atom": -0.258, "structure_is_from": "the Materials Project"}, {"formula": "Ni", "share_of_atoms": 0.025}], "energy_above_that_mixture_meV_per_atom": 164}, "measured": ["Measured at 100 K: a = 8.390 Å, b = 8.405 Å, c = 14.043 Å, α = 86.77°, β = 74.94° and γ = 61.32° (Pandarus et al., Dalton Transactions, 2008; COD 7004047). The relaxed volume is 7.3% smaller. In the measured cell, the relaxed fractional coordinates put every atom but H within 0.18 Å of its measured place, and every H within 0.30 Å. A measured place of H is often rough, above all where it was found with X-rays, which hardly see H and put it too near the atom that it is bonded to."], "notes_on_the_results": {"notes": ["DFT reaches this structure both by itself and after a learned potential has taken the relaxation's first steps. No distortion of lower symmetry was looked for, except any that an order of spins or orbitals brings, so the crystal may be unstable against one.", "The lowest orders that were compared lie within 1 meV per magnetic atom of each other, so in this method the crystal would order only below about 10 K, if at all, unless other pairs of spins couple more strongly.", "Its volume ends 7% smaller than in the measured structure from which it began. The calculation leaves out thermal and zero-point expansion.", "The strongest bonds, judged by their lengths, form separate NiC₁₃N₄H₂₀Br₂ groups, and the shortest contact between those is H–H at 2.29 Å. Between atoms other than H it is C–C at 3.35 Å.", "The formation energy is relative to N₂ molecules, H₂ molecules, ferromagnetic fcc Ni, graphite and solid Br₂.", "The magnetic order is undecided, since the lowest states are too close to rank with confidence.", "The band gap is indirect, from the zone-boundary point k = (0.5, 0.5, 0) to Γ. Both edges of the gap belong to the minority spin. The least direct gap within one spin lies at a point near k = (0.37, 0.33, 0.01). Here k is in the reciprocal axes of the conventional cell."]}, "run_times": {"relaxation_and_ground_state": ["The learned potential PET-OMat, first guess at the structure, which DFT may not use (80 atoms): 35 s on 4 vCPUs (Intel Xeon).", "r²SCAN+rVV10 single point, 25 runs: from 9 s (80 atoms, 12 k-points, light settings) to 47 s (80 atoms, 18 k-points, spin-polarised) on 16 vCPUs, summing to 12 min.", "r²SCAN+rVV10 relaxation, 6 runs (80 atoms, spin-polarised): from 36 s (18 k-points, 2 steps) to 5.3 min (18 k-points, 13 steps) on 16 vCPUs (Intel Xeon), summing to 16 min.", "r²SCAN+rVV10 single point with band energies, 2 runs (80 atoms, 60 k-points, spin-polarised): 2.7 min (bands at 31 k-points) and 4.4 min (bands at 97 k-points) on 16 vCPUs (Intel Xeon).", "Together these used 9.4 vCPU-hours."]}}